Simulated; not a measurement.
{"formula": "Cr4Zr3NbF24", "space_group": "Pm", "property": "orbital make-up of the electronic states", "method": {"name": "r²SCAN+U (U = 1 eV on Cr), with Löwdin's projections of the states", "program": "our DFT code", "known_error": "In our tests on eleven compounds of Cr to Ni, VASP's U, which acts on other orbitals than our DFT code's, gave the d states 1 to 9 points more of the valence edge, in one made the lowest empty state another band's, and moved the d states' centre up by up to 0.4 eV and the anion's p down by up to 0.6 in the five where those were compared, while another choice of orbitals often changes a share by 10 to 60% of itself."}, "notes": ["Our DFT code projects the states on free atoms' orbitals, made orthogonal by Löwdin's method, and our own script averages over energy, so counts and shares are approximate.", "A shell's centre is the mean energy of the middle 80% of its filled states, over all its element's atoms, and its marks are the means around their 10% and 90% points. Its count includes its share of the bonds, so a formally empty shell has one too.", "What a shell has below the lowest energy that is counted, as in the 2s bands of N, O and F, is left out, so its count can be short.", "Energies are from the valence-band top, and states are counted down to −12 eV. A shell may have gaps between its marks, so its centre is a mean and needn't be a level. Weight in a distant band can pull a mark far out, and the centre too.", "The U lowers the filled states of the shell that it acts on and raises the empty ones, so these figures depend on its size.", "The shares of the highest filled and the lowest empty state are means over any states that are degenerate with them. Those within 0.3 eV can differ, since a flatter band nearby can outweigh that state.", "The rest of the states lies in shells that aren't named, such as most elements' outer s, or in no orbital, as between the atoms. Most metals' empty p shells aren't projected on, so their neighbours' counts and shares take in part of that weight.", "The remaining notes are on the crystal's structure and ground state.", "r²SCAN+U can choose the wrong magnetic order, or give one to a crystal that really has none."], "caution": "The crystal's structure or ground state is in some doubt; see the notes after the results.", "values": {"filled_shells": {"Cr 3d": {"electrons_per_atom": 4.2, "centre_eV": -2.02, "lower_mark_eV": -7.1, "upper_mark_eV": -0.4}, "Zr 4d": {"electrons_per_atom": 1.5, "centre_eV": -7.6, "lower_mark_eV": -8.7, "upper_mark_eV": -6.1}, "Nb 4d": {"electrons_per_atom": 2.5, "centre_eV": -5.46, "lower_mark_eV": -8.8, "upper_mark_eV": 0.0}, "F 2p": {"electrons_per_atom": 5.6, "centre_eV": -6.67, "lower_mark_eV": -8.2, "upper_mark_eV": -5.6}}, "shares_within_0.3_eV_of_the_valence_band_top_percent": {"Cr 3d": 51, "Nb 4d": 29, "F 2p": 13, "Zr 4d": 1, "the rest": 6}, "shares_within_0.3_eV_of_the_conduction_band_bottom_percent": {"Nb 4d": 74, "F 2p": 18, "Cr 3d": 2, "the rest": 5}, "shares_of_the_highest_filled_state_percent": {"Nb 4d": 74, "F 2p": 20, "Cr 3d": 1, "the rest": 5}, "shares_of_the_lowest_empty_state_percent": {"Nb 4d": 76, "F 2p": 17, "Cr 3d": 3, "the rest": 5}}, "structure": {"cell": {"a": 5.832, "b": 8.054, "c": 11.635, "beta": 90.07}, "sites": [["Cr", "1a", 0, 0, 0], ["Cr", "1a", 0.0078, 0, 0.4993], ["Cr", "1b", 0.4998, 0.5, 0.2488], ["Cr", "1b", 0.5097, 0.5, 0.7526], ["Zr", "1a", 0.4786, 0, 0.2453], ["Zr", "1a", 0.5298, 0, 0.7526], ["Zr", "1b", 0.0296, 0.5, 0.4993], ["Nb", "1b", 0.9793, 0.5, 0.0044], ["F", "1a", 0.1925, 0, 0.1423], ["F", "1a", 0.2543, 0, 0.3805], ["F", "1a", 0.2715, 0, 0.6438], ["F", "1a", 0.3316, 0, 0.8894], ["F", "1a", 0.7396, 0, 0.3531], ["F", "1a", 0.6697, 0, 0.1067], ["F", "1a", 0.7574, 0, 0.6175], ["F", "1a", 0.8137, 0, 0.856], ["F", "1b", 0.1581, 0.5, 0.1429], ["F", "1b", 0.2053, 0.5, 0.8837], ["F", "1b", 0.3016, 0.5, 0.3882], ["F", "1b", 0.2715, 0.5, 0.6278], ["F", "1b", 0.7025, 0.5, 0.1112], ["F", "1b", 0.7437, 0.5, 0.8775], ["F", "1b", 0.8162, 0.5, 0.3676], ["F", "1b", 0.7839, 0.5, 0.6149], ["F", "2c", 0.0245, 0.2487, 0.5003], ["F", "2c", 0.4812, 0.2521, 0.2466], ["F", "2c", 0.5246, 0.252, 0.7514], ["F", "2c", 0.9824, 0.2489, 0.0026]], "relaxed_in": "r²SCAN+U (U = 1 eV on Cr)", "starting_structure": "a calculated one from the Materials Project"}, "ground_state": {"method": "r²SCAN+U", "program": "our DFT code", "energy_above_hull_meV_per_atom": 43, "magnetic_order": "antiferromagnetic"}, "notes_on_the_results": {"notes": ["The remaining notes are on the crystal's structure and ground state.", "The lowest calculated mixture of competing phases rests on the fitted energy of Cr, with which that metal's compounds are usually off by 0.1 eV for each of its atoms, and seldom by over 0.3. Alloys and other metal-rich compounds of Cr are left out in r²SCAN+U, and one of them might lower the mixture.", "The electrons with a U may settle in several states, and this is the lowest that a search found in this cell.", "The crystal has moments on Nb, which has no U, and in our tests on such compounds the gap in r²SCAN+U was typically a third of HSE06's."]}, "run_times": {"this_property": ["Our DFT code, r²SCAN+U single point with density of states (64 atoms, 36 k-points, 175-point k-mesh for the density of states, spin-polarised): 26 min on 16 vCPUs (AMD EPYC)."]}}